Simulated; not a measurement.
{"formula": "K2AgNpO6", "space_group": "I4/mmm", "property": "band gap", "method": {"name": "HSE06, without phonons or spin–orbit coupling, but for the values that name the coupling", "program": "dft", "known_error": "In our three tests on gaps that end in an empty f level, HSE06 without spin–orbit coupling lay 0 to 1.1 eV above the measured optical gap."}, "notes": ["The change that spin–orbit coupling makes to the gap is from HSE06 made self-consistent with it.", "Coordinates of k are in the reciprocal axes of the conventional cell."], "caution": "Some of these results are doubtful; see the notes after them.", "structure": {"cell": {"a": 5.736, "c": 9.188}, "sites": [["K", "4d", 0, 0.5, 0.25], ["Ag", "2a", 0, 0, 0], ["Np", "2b", 0, 0, 0.5], ["O", "4e", 0, 0, 0.297], ["O", "8h", 0.2454, 0.2454, 0]], "relaxed_in": "r²SCAN", "starting_structure": "a calculated one from the Alexandria database"}, "values": {"band_gap_eV": 2.04, "gap_type": "direct", "valence_top_at": "Γ", "conduction_bottom_at": "Γ", "least_direct_gap_eV": 2.04, "band_gap_with_spin_orbit_eV": 1.96, "gap_type_with_spin_orbit": "indirect", "least_direct_gap_with_spin_orbit_eV": 2.06}, "ground_state": {"method": "r²SCAN", "program": "dft", "energy_above_hull_meV_per_atom": 58, "band_gap_eV": 0.85, "band_gap_with_spin_orbit_eV": 0.79, "magnetic_order": "none"}, "notes_on_the_results": {"notes": ["The conduction bands are as low at the zone-boundary point k = (0, 0, 1), to within 0.01 eV."]}, "run_times": {"this_property": ["HSE06 single point with band energies, 2 runs (10 atoms): 24 s (3×3×3 k-mesh, bands at 2 k-points) and 66 s (5×5×5 k-mesh, bands at 4 k-points) on 16 vCPUs (Intel Xeon).", "HSE06+SOC single point with band energies (10 atoms, 3×3×3 k-mesh, bands at 2 k-points): 1.9 min on 16 vCPUs (Intel Xeon).", "Together these used 55 vCPU-minutes."]}}